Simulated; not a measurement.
{"formula": "NiFe2O4", "space_group": "Imma", "property": "relaxed structure and ground state", "method": {"name": "PBEsol", "program": "dft", "in_general": "The crystal is relaxed with density functional theory in a plane-wave PAW code, using PBEsol, a GGA functional, with spin. DFT starts from a learned potential's guess (PET-MAD or PET-OMat) where that lies near the starting structure, and from the starting structure too where the guess goes far. A few collinear magnetic orders are tried wherever a moment survives, and the relaxation keeps the starting symmetry unless such an order lowers it. All this is at 0 K, for perfectly ordered crystals, without zero-point energy, spin–orbit coupling, a Hubbard U or long-range dispersion forces.", "caveats": ["The ground state's runs didn't search the filling of the open d or f shell, so a state of lower energy, perhaps with a gap, may have been missed.", "The real crystal is a cubic inverse spinel, with Ni and Fe mixed on the octahedral sites. This is an ordered model of it, in Imma, whose a and b axes lie at 45° to the cube's."]}, "values": {"volume_Å3_per_atom": 9.86, "density_g_per_cm3": 5.64, "formation_energy_eV_per_atom": -1.165, "band_gap_eV": 0.0, "magnetic_order": "ferrimagnetic", "net_spin_moment_μB_per_formula_unit": 1.92, "largest_atomic_spin_moment_μB": 3.4}, "structure": {"cell": {"a": 5.782, "b": 5.85, "c": 8.157}, "sites": [["Ni", "4a", 0, 0, 0], ["Fe", "4c", 0.25, 0.25, 0.25], ["Fe", "4e", 0, 0.25, 0.6245], ["O", "8h", 0, 0.0104, 0.2477], ["O", "8i", 0.239, 0.25, 0.0071]], "relaxed_in": "PBEsol", "starting_structure": "a calculated one from the Materials Project", "before_relaxation": {"space_group": "Imma", "cell": {"a": 5.878, "b": 5.881, "c": 8.26}, "sites": [["Ni", "4a", 0, 0, 0], ["Fe", "4c", 0.25, 0.25, 0.25], ["Fe", "4e", 0, 0.25, 0.6225], ["O", "8h", 0, 0.0135, 0.2477], ["O", "8i", 0.2404, 0.25, 0.0084]]}}, "notes_on_the_results": {"notes": ["Relaxed NiFe₂O₄: space group Imma, 14 atoms in the primitive cell, 9.86 Å³ per atom, 5.64 g/cm³", "Neighbours: Ni has 6 O (4 at 2.01 and 2 at 2.02 Å) [NiO₆ octahedron, angles 87 to 93°]. Fe1 has 6 O (2 at 1.98 and 4 at 2.01 Å) [FeO₆ octahedron]. Fe2 has 4 O at 1.85 Å [FeO₄ tetrahedron]. O1 has 3 Fe (1 at 1.85 and 2 at 2.01 Å) and 1 Ni at 2.02 Å. O2 has 2 Fe at 1.85 and 1.98 Å and 2 Ni at 2.01 Å. The shortest Fe–Fe distance is 2.89 Å, Ni–Fe 2.90 Å and Ni–Ni 2.93 Å.", "Formation energy: −1.165 eV per atom, from ferromagnetic fcc Ni (space group Fm-3m), hcp Fe (space group P6_3/mmc, antiferromagnetic in PBEsol, unlike the real metal; PBEsol puts this form 37 meV per atom lower than bcc Fe) and O₂ molecules.", "Magnetism: ferrimagnetic, with a net moment of 1.92 μB per formula unit (μ₀M = 0.324 T). Spins are parallel out to 2.93 Å, and opposed in all of the Fe1–Fe2 pairs at 3.38 Å and in all of the Fe2–Ni pairs at 3.40 Å. The moments within atomic spheres, whose radii are about 0.4 of each atom's shortest bond and so grow with it, are Ni 1.32, Fe1 3.40, Fe2 −3.03, O1 0.10, O2 0.07 μB.", "This is the lowest state found from 30 collinear starts. On one structure close to the final one, rougher runs with fewer k-points give the states these energies in meV per Ni or Fe atom, by the share of pairs that are opposed: this order (none of Fe1–Fe1 at 2.89 Å, none of Fe1–Ni at 2.90 Å and all of Fe1–Fe2 at 3.38 Å), −185; none of Fe1–Fe1 at 2.89 Å, all of Fe1–Ni at 2.90 Å and all of Fe1–Fe2 at 3.38 Å, −28; Fe opposed to Ni (none of Fe1–Fe1 at 2.89 Å, all of Fe1–Ni at 2.90 Å and none of Fe1–Fe2 at 3.38 Å) (1.4 to 3.0 μB on Fe), 0; all of Fe1–Fe1 at 2.89 Å, half of Fe1–Ni at 2.90 Å and half of Fe1–Fe2 at 3.38 Å, +23. With each relaxed and with the full k-points, this state lies 63 meV per Ni or Fe atom below the state that parallel spins led to. Some spins of a parallel start turned over by themselves, so there is no relaxed parallel state to compare with. The list leaves out further states, from +56 up.", "Band gap (PBEsol): none, as the valence and conduction bands overlap, by at least 0.38 eV. The density of states at the Fermi level, averaged over about 0.1 eV, is 0.14 per eV per atom. Its spin polarisation is 11%, in favour of the majority spin. It isn't a half-metal: the majority spin has a gap of 0.52 eV, but the Fermi level lies 0.19 eV below it."]}, "run_times": {"this_calculation": ["PBEsol single point, 33 runs: from 9 s to 4.9 min (both of those: 14 atoms, 5×5×5 k-mesh, spin-polarised, light settings) on 4 vCPUs (Intel Xeon), summing to 35 min.", "PBEsol single point, 2 runs (14 atoms, 9×9×9 k-mesh, spin-polarised): 22 to 57 s each on 16 vCPUs (Intel Xeon).", "PBEsol relaxation, 4 runs (14 atoms, spin-polarised): from 49 s (245 k-points, 9 steps) to 3.2 min (300 k-points, 10 steps) on 16 vCPUs, summing to 7.6 min.", "PBEsol single point with band energies, 4 runs (14 atoms, 9×9×9 k-mesh, spin-polarised): from 32 s (bands at 244 k-points) to 1.9 min (bands at 435 k-points) on 16 vCPUs (Intel Xeon), summing to 4.9 min.", "Together these used 6.0 vCPU-hours."]}}